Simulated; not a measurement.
{"formula": "YInF6", "space_group": "Fm-3m", "property": "relaxed structure and formation energy", "method": {"name": "r²SCAN", "program": "dft", "known_error": "On oxides and halides in our tests, it missed measured formation enthalpies by 0.07 eV per atom and volumes by 1% on average. Its competing phases and elements may have used any of our builds. Put on one zero, their energies agreed within 0.13 meV per atom in nine of ten, but about one magnetic run in fifty ended in another state."}, "notes": ["A learned potential took the relaxation's first steps, and DFT finished it. No distortion of lower symmetry was looked for, except any that an order of spins or orbitals brings, so the crystal may be unstable against one.", "The hull is built from a list of measured and predicted phases of these elements, in the same method. Most of those were relaxed by a learned potential and then loosely by DFT, which in a few left the potential's cell as it was.", "In our tests the cohesive energies of 22 transition metals missed by 0.4 eV per atom on average, and a compound carries its elements' errors in proportion.", "The formation energy is relative to hcp Y (ferromagnetic in r²SCAN, unlike the real metal; the moments lower that metal by about 40 meV per Y atom), tetragonal In and F₂ molecules.", "Our list of phases has no other structure of this formula, so none was compared.", "The gap of a halide in r²SCAN is typically 25 to 35% too narrow, by our tests."], "values": {"formation_energy_eV_per_atom": -3.592, "energy_above_hull_meV_per_atom": 53, "cohesive_energy_eV_per_atom": 5.07, "band_gap_eV": 6.89, "gap_is_direct": true, "least_direct_gap_eV": 6.89, "density_g_per_cm3": 3.45, "volume_Å3_per_atom": 19.11, "magnetic_order": "none", "dimensions_of_bonding": 3, "is_polar": false, "nearest_neighbours_Å": {"In–F": 2.07, "Y–F": 2.17}, "neighbours": {"Y": "6 F at 2.17 Å [YF₆ octahedron]", "In": "6 F at 2.07 Å [InF₆ octahedron]", "F": "1 In at 2.07 Å and 1 Y at 2.17 Å"}, "lowest_mixture_of_other_formulas": [{"formula": "InF3", "space_group": "R-3c", "share_of_atoms": 0.5, "formation_energy_eV_per_atom": -2.804, "structure_is_from": "the Materials Project"}, {"formula": "YF3", "space_group": "Pnma", "share_of_atoms": 0.5, "formation_energy_eV_per_atom": -4.486, "structure_is_from": "the Materials Project"}], "energy_above_that_mixture_meV_per_atom": 53}, "structure": {"cell": {"a": 8.488}, "sites": [["Y", "4a", 0, 0, 0], ["In", "4b", 0.5, 0.5, 0.5], ["F", "24e", 0.2558, 0, 0]], "relaxed_in": "r²SCAN", "before_relaxation": {"source": "a calculated one from the Alexandria database", "space_group": "Fm-3m", "cell": {"a": 8.582}, "sites": [["Y", "4a", 0, 0, 0], ["In", "4b", 0.5, 0.5, 0.5], ["F", "24e", 0.2552, 0, 0]]}}, "notes_on_the_results": {"notes": ["Through its 6 F, Y shares corners with 6 In. Through its 6 F, In shares corners with 6 Y.", "The relaxed crystal is itself among the listed phases, one from Alexandria.", "No moments survive from a start with parallel spins.", "The band gap is direct, at Γ."]}, "run_times": {"relaxation_and_ground_state": ["The learned potential PET-MAD, first guess at the structure, which DFT may not use (8 atoms): 14 s on 4 vCPUs (AMD EPYC).", "r²SCAN single point, 2 runs (8 atoms): 4 s (6×6×6 k-mesh) and 8 s (4×4×4 k-mesh, spin-polarised) on 4 vCPUs (AMD EPYC).", "r²SCAN relaxation (8 atoms, 4×4×4 k-mesh, 5 steps): 5 s on 4 vCPUs (AMD EPYC).", "r²SCAN single point with band energies, 2 runs (8 atoms, 4×4×4 k-mesh): 6 s (bands at 32 k-points) and 6 s (bands at 2 k-points) on 4 vCPUs (AMD EPYC).", "Together these used 2.9 vCPU-minutes."]}}